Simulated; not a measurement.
{"formula": "MnInGaF6", "space_group": "P312", "property": "surface energy and band edges", "of": {"face": "(2 -1 -1 4)", "termination": "2 F (out of MnInGaF4), with F at 1.11 Å, MnInGaF2 (out of MnInGaF4) at 1.30 Å and F at 1.52 Å beneath it as cut"}, "method": {"name": "r²SCAN+U (U = 1.7 eV on Mn) on a slab, with HSE06 for the band edges that are marked so", "program": "dft", "known_error": "Magnets with a gap are untested, and on ten faces of other crystals ionisation energies were on average 0.8 eV too low in r²SCAN and 0.4 eV off in HSE06, and up to 1.7 and 1.1 too low. No slab in those tests had a U."}, "notes": ["The slab was started in the crystal's magnetic order, and no other was tried at the face.", "The moments are sizes, for each element's outermost atoms, however deep those lie. Each is within a sphere whose radius is about 0.4 of its atom's shortest bond, so a change in that bond at the face changes the value by that alone.", "The cut isn't flat, but goes round some atoms.", "The cut breaks 10.3 In–F (2.76 Å) and 3.4 Mn–F (2.13 Å) bonds per nm², for the two new faces together.", "With a U, the d or f electrons at a face may have several states, and no other was sought.", "The slab is bare and stoichiometric. A learned potential (PET-OMat) chose its cut and starting positions, from which r²SCAN+U relaxed it, with its middle held. A reconstruction may have been missed.", "The remaining notes are on the crystal's structure and ground state.", "In our tests on five chlorides and bromides, the gap in r²SCAN with a U was up to 1.5 eV too narrow. We have tested no fluoride, whose gap may be several eV too narrow.", "r²SCAN+U can choose the wrong magnetic order, or give one to a crystal that really has none."], "caution": "Some of these results are doubtful; see the notes after them.", "values": {"surface_energy_J_per_m2": 0.24, "ionisation_energy_eV": 6.44, "electron_affinity_eV": 2.95, "ionisation_energy_hse06_eV": 6.86, "electron_affinity_hse06_eV": 2.54, "gap_at_face_eV": 3.48, "tensile_surface_stress_averaged_over_directions_N_per_m": 0.3, "outer_atoms_move_out_from_slab_middle_A": {"F": {"least": -1.35, "greatest": -0.54}}, "moment_within_spheres_of_topmost_atoms_μB": {"Mn": 4.17}, "their_moment_within_spheres_in_the_crystal_μB": {"Mn": 4.28}}, "structure": {"cell": {"a": 5.434, "c": 5.819}, "sites": [["Mn", "1a", 0, 0, 0], ["In", "1d", "1/3", "2/3", 0.5], ["Ga", "1e", "2/3", "1/3", 0], ["F", "6l", 0.3639, 0.0594, 0.8158]], "relaxed_in": "r²SCAN+U (U = 1.7 eV on Mn)", "starting_structure": "a calculated one from the Alexandria database", "slab": {"atoms": 117, "thickness_A": 16.7, "surface_cell": {"a": 9.41, "b": 12.33, "gamma": 90.0}}}, "ground_state": {"method": "r²SCAN+U", "program": "dft", "energy_above_hull_meV_per_atom": 32, "magnetic_order": "ferromagnetic", "kind_of_order_is_decided_in_this_method": false}, "notes_on_the_results": {"notes": ["Relaxing forms new Mn–F bonds of 2.12 Å in place of severed ones.", "It moves F atoms by up to 1.5 Å, so the values are of a face that has rearranged, and may no longer end as it was cut.", "Another cut of this face gives 0.25 J/m².", "The remaining notes are on the crystal's structure and ground state.", "The magnetic order is undecided, since the lowest states are too close to rank with confidence.", "The gap depends on the order: in r²SCAN+U and on the same k-points, another state, with opposed spins and no net moment, has a gap that is 0.21 eV wider."]}, "run_times": {"this_property": ["The learned potential PET-OMat, first guess at the structure, which DFT may not use (9 atoms): 10 s on 4 vCPUs (AMD EPYC).", "The learned potential PET-OMat, screening and relaxations of candidate slabs, 4 runs (at most 96 atoms): from 78 s (1 face) to 6.9 min (13 faces) on 16 vCPUs (AMD EPYC), summing to 14 min.", "r²SCAN+U relaxation in a fixed cell, 6 runs (spin-polarised, cell with vacuum): from 49 s (36 atoms, 6 k-points, 6 steps) to 3.5 min (117 atoms, 4 k-points, 7 steps) on 16 vCPUs (AMD EPYC), summing to 12 min.", "r²SCAN+U single point, 15 runs (spin-polarised): from 16 s (18 atoms, 60 k-points) to 7.0 min (144 atoms, 4 k-points, cell with vacuum) on 16 vCPUs (AMD EPYC), summing to 27 min.", "r²SCAN+U single point, 3 runs (spin-polarised): from 19 s (9 atoms, 84 k-points) to 43 s (18 atoms, 40 k-points) on 4 vCPUs (AMD EPYC), summing to 94 s.", "r²SCAN+U single point (144 atoms, 25 k-points, spin-polarised, cell with vacuum): 20 min on 32 vCPUs (AMD EPYC).", "r²SCAN+U single point with band energies, 3 runs (spin-polarised, cell with vacuum): from 1.7 min (54 atoms, 12 k-points, bands at 18 k-points) to 6.3 min (117 atoms, 6 k-points, bands at 12 k-points) on 16 vCPUs (AMD EPYC), summing to 13 min.", "r²SCAN+U single point with band energies (9 atoms, 4×4×4 k-mesh, bands at 1 k-point, spin-polarised): 7 s on 4 vCPUs (AMD EPYC).", "HSE06 single point with band energies (9 atoms, 4×4×4 k-mesh, bands at 2 k-points, spin-polarised): 33 s on 16 vCPUs (AMD EPYC).", "HSE06 single point, 3 runs (spin-polarised, cell with vacuum): from 2.4 min (36 atoms, 6 k-points) to 3.6 min (81 atoms, 2 k-points) on 16 vCPUs (AMD EPYC), summing to 9.4 min.", "Together these used 31 vCPU-hours.", "These runs were for 5 cuts of its faces together."]}}